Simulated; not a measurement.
{"formula": "Ag5BiS5", "space_group": "C2/m", "property": "relaxed structure and formation energy", "method": {"name": "r²SCAN", "program": "dft", "known_error": "On compounds other than oxides and halides in our tests, it missed measured formation enthalpies by 0.06 eV per atom and volumes by 1.6% on average. Its competing phases and elements may have used any of our builds. Put on one zero, their energies agreed within 0.13 meV per atom in nine of ten, but about one magnetic run in fifty ended in another state."}, "notes": ["A learned potential took the relaxation's first steps, and DFT finished it. No distortion of lower symmetry was looked for, except any that an order of spins or orbitals brings, so the crystal may be unstable against one.", "The values with spin–orbit coupling rest on a further run, with no atom moved. All the others leave it out. In our tests on four compounds of Pb, formation energies lay 0.12 eV per atom below measured enthalpies on average without the coupling, and 0.03 below with it.", "The hull is built from a list of measured and predicted phases of these elements, in the same method. Most of those were relaxed by a learned potential and then loosely by DFT, which in a few left the potential's cell as it was.", "In our tests the cohesive energies of 22 transition metals missed by 0.4 eV per atom on average, and a compound carries its elements' errors in proportion.", "Without spin–orbit coupling, which lowers free atoms of Tl, Pb, Bi and Po, the cohesive energy is too high.", "The states at the Fermi level are averaged over about 0.1 eV.", "A label such as Ag1 counts that element's sites, in the structure's order.", "The formation energy is relative to fcc Ag, rhombohedral Bi and orthorhombic S₈.", "Our list of phases has no other structure of this formula, so none was compared."], "structure": {"cell": {"a": 11.975, "b": 5.294, "c": 7.613, "beta": 108.48}, "sites": [["Ag", "2a", 0, 0, 0], ["Ag", "4i", 0.3378, 0, 0.6816], ["Ag", "4i", 0.3445, 0, 0.1602], ["Bi", "2c", 0, 0, 0.5], ["S", "2d", 0, 0.5, 0.5], ["S", "4i", 0.1556, 0, 0.3021], ["S", "4i", 0.1749, 0, 0.8414]], "relaxed_in": "r²SCAN", "before_relaxation": {"source": "a calculated one from the Alexandria database", "space_group": "C2/m", "cell": {"a": 12.122, "b": 5.335, "c": 7.666, "beta": 108.92}, "sites": [["Ag", "2a", 0, 0, 0], ["Ag", "4i", 0.339, 0, 0.6816], ["Ag", "4i", 0.3409, 0, 0.1647], ["Bi", "2c", 0, 0, 0.5], ["S", "2d", 0, 0.5, 0.5], ["S", "4i", 0.1538, 0, 0.3023], ["S", "4i", 0.1777, 0, 0.8406]]}}, "values": {"formation_energy_eV_per_atom": -0.104, "energy_above_hull_meV_per_atom": 83, "cohesive_energy_eV_per_atom": 2.96, "band_gap_eV": 0.0, "states_at_fermi_level_per_eV_per_atom": 0.37, "unenhanced_sommerfeld_coefficient_mJ_per_K2_per_mol_of_atoms": 0.88, "density_g_per_cm3": 6.59, "volume_Å3_per_atom": 20.81, "magnetic_order": "none", "formation_energy_with_spin_orbit_eV_per_atom": -0.075, "band_gap_with_spin_orbit_eV": 0.0, "states_at_fermi_level_with_spin_orbit_per_eV_per_atom": 0.37, "dimensions_of_bonding": 3, "is_polar": false, "nearest_neighbours_Å": {"Ag–S": 2.46, "Bi–S": 2.65}, "neighbours": {"Ag1": "4 S (2 at 2.46 and 2 at 2.73 Å) [AgS₄ square, uneven bonds]", "Ag2": "5 S at 2.61 to 3.02 Å [AgS₅ square pyramid]", "Ag3": "5 S at 2.62 to 2.80 Å [AgS₅ square pyramid]", "Bi": "6 S (2 at 2.65, 2 at 2.74 and 2 at 2.77 Å) [BiS₆ octahedron, angles 86 to 94°]", "S1": "2 Bi at 2.65 Å and 4 Ag (2 at 2.67 and 2 at 2.72 Å)", "S2": "5 Ag at 2.46 to 3.02 Å and 1 Bi at 2.74 Å", "S3": "5 Ag at 2.61 to 2.73 Å and 1 Bi at 2.77 Å"}, "shortest_distances_of_other_pairs_Å": {"Ag–Ag": 3.61, "Ag–Bi": 3.76}, "lowest_mixture_of_other_formulas": [{"formula": "Ag2S", "space_group": "Cmcm", "share_of_atoms": 0.455, "formation_energy_eV_per_atom": -0.125, "structure_is_from": "the Materials Project"}, {"formula": "AgBiS2", "space_group": "P3_121", "share_of_atoms": 0.364, "formation_energy_eV_per_atom": -0.32, "structure_is_from": "our own calculations"}, {"formula": "AgS2", "space_group": "Pa-3", "share_of_atoms": 0.182, "formation_energy_eV_per_atom": -0.08, "structure_is_by_analogy": true}], "energy_above_that_mixture_meV_per_atom": 83}, "notes_on_the_results": {"notes": ["Through its 4 S, Ag1 shares edges with 2 Ag and 2 Bi, and corners with 12 Ag (Ag–S–Ag 86 to 179°). Through its 5 S, Ag2 shares edges with 5 Ag and 3 Bi, and corners with 9 Ag (Ag–S–Ag 84 to 180°). Through its 5 S, Ag3 shares edges with 6 Ag and 2 Bi, and corners with 7 Ag (Ag–S–Ag 84 to 180°) and 2 Bi. Through its 6 S, Bi shares edges with 12 Ag, and corners with 4 Ag and 2 Bi (Bi–S–Bi 180°).", "No lower state came from starting with parallel spins."]}, "run_times": {"relaxation_and_ground_state": ["The learned potential PET-MAD, first guess at the structure, which DFT may not use (11 atoms): 14 s on 4 vCPUs (Intel Xeon).", "r²SCAN single point, 2 runs (11 atoms): 14 s (180 k-points, light settings) and 15 s (36 k-points, spin-polarised) on 4 vCPUs (AMD EPYC).", "r²SCAN single point, 3 runs (11 atoms): from 9 s (180 k-points, spin-polarised, light settings) to 13 s (450 k-points) on 16 vCPUs (AMD EPYC), summing to 31 s.", "r²SCAN relaxation (11 atoms, 200 k-points, 6 steps): 14 s on 16 vCPUs (AMD EPYC).", "r²SCAN single point with band energies (11 atoms, 200 k-points, bands at 282 k-points): 18 s on 16 vCPUs (AMD EPYC).", "r²SCAN single point with density of states (11 atoms, 108 k-points, 864-point k-mesh for the density of states): 14 s on 16 vCPUs (AMD EPYC).", "r²SCAN+SOC single point with density of states (11 atoms, 108 k-points, 864-point k-mesh for the density of states): 59 s on 16 vCPUs (AMD EPYC).", "Together these used 39 vCPU-minutes."]}}